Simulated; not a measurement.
{"formula": "CaZn(TeO3)2", "space_group": "C2/c", "property": "refractive index and optical absorption", "method": {"name": "r²SCAN+rVV10 by independent particles, moved to HSE06's gap, without excitons, local fields, phonons or spin–orbit coupling", "program": "dft", "known_error": "In our tests on 54 crystals with direct gaps over 1.2 eV, it missed the refractive index measured below the gap by 3% on average, while Abbe numbers were about a quarter too high, and absorption near the edge was often only half the measured."}, "notes": ["Local fields would lower the index and the absorption most for light polarised perpendicular to its layers. In our tests on four layered semiconductors, that index less the one within the layers was 0.2 to 0.6 too high, so a large birefringence may be half the real one, and a small one many times too small or of the wrong sign. If p, d or f levels of Te form a band edge, spin–orbit coupling mixes them, which can brighten a weak or forbidden transition, though not one that parity forbids, and can shrink the spread between polarisations.", "Coordinates of k are in the reciprocal axes of the conventional cell.", "The remaining notes are on the crystal's structure and ground state.", "The gap in r²SCAN+rVV10 is typically 20 to 30% too narrow, by our tests."], "values": {"refractive_index_at_long_wavelengths": 1.87, "electronic_permittivity": 3.49, "refractive_index_at_589_nm": 1.91, "refractive_index_at_589_nm_by_polarisation": {"along b": 1.89, "at 27° from a": 1.89, "at 35° from c": 1.96}, "birefringence_at_long_wavelengths": 0.071, "birefringence_at_589_nm": 0.078, "abbe_number": 28, "onset_of_direct_absorption_at_1_per_μm_eV": 4.6, "onset_above_band_gap_eV": 0.15, "onset_of_direct_absorption_at_10_per_μm_eV": 4.96, "direct_absorption_at_589_nm_per_μm": 0, "efficiency_of_an_ideal_solar_cell_0.5_μm_thick_by_direct_absorption_percent": 0.0}, "structure": {"cell": {"a": 8.613, "b": 13.644, "c": 5.803, "beta": 98.61}, "sites": [["Ca", "4e", 0, 0.1579, 0.25], ["Zn", "4e", 0, 0.7512, 0.25], ["Te", "8f", 0.2032, 0.4076, 0.1658], ["O", "8f", 0.0831, 0.2975, 0.0477], ["O", "8f", 0.1528, 0.1621, 0.6237], ["O", "8f", 0.1817, 0.0714, 0.0746]], "relaxed_in": "r²SCAN+rVV10", "starting_structure": "a calculated one from the Alexandria database"}, "ground_state": {"method": "r²SCAN+rVV10", "program": "dft", "energy_above_hull_meV_per_atom": 77, "magnetic_order": "none"}, "notes_on_the_results": {"notes": ["Every transition is moved up by 0.95 eV, which makes the least direct gap 4.59 eV, as in HSE06. The band gap in HSE06 is 4.45 eV, and without phonons nothing is absorbed between the two.", "The transition across r²SCAN+rVV10's least direct gap, at a point near k = (0.43, 0, −0.25), is weak: its Kane energy 2|p|²/m is 0.16 eV, as a mean over polarisations. The first transition at that point whose mean Kane energy is 1 eV or more lies 1.53 eV higher.", "Some polarisation reaches 1 per μm at 4.59 eV, and at 4.88 eV all of them do, a spread of 0.29 eV. The first polarisation lies at 46° from a and the last at 39° from a, 85° apart.", "Up to 12 eV, the mean ε₂, smoothed by 0.1 eV, has peaks of 4.0 at 6.2 eV, 3.9 at 6.9 eV and 3.7 at 8.8 eV.", "The onsets share the error of HSE06's gap. In our tests on crystals other than halides to which it gave 4 to 6 eV, HSE06 missed 14 measured band gaps by 0.4 eV on average, nearly always too narrow, and 28 edges of absorption by as much, either way."]}, "run_times": {"this_property": ["HSE06 single point with band energies (20 atoms, 24 k-points, bands at 7 k-points): 36 s on 16 vCPUs (AMD EPYC).", "r²SCAN+rVV10 single point with independent-particle optics, 2 runs (20 atoms, 48 k-points): 50 s (1 k-point for the optics, 48 empty bands) and 21 min (79 empty bands, k·p interpolation between the k-points) on 4 vCPUs (AMD EPYC).", "Together these used 97 vCPU-minutes."]}}